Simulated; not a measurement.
{"material": "amorphous Zr₀.₉Dy₀.₁O₁.₉₅ on GaN", "family": "amorphous insulators on GaN and silicon carbide", "design": {"channel": "GaN", "host": "Zr", "guest": "Dy", "share": 0.1, "nitrogen": 0}, "what": "one periodic stack of amorphous Zr₀.₉Dy₀.₁O₁.₉₅ and GaN(0001), with two interfaces", "formula": "Dy4Ga120Zr32H18N120O79", "method": "Quenched from the melt with the learned potential PET-MAD, and partly relaxed in r²SCAN (our DFT code) with the channel's inner planes held. The barriers use this stack's line-up, HSE06 edges for the channel, and dielectric-dependent PBE0 edges for the vibrating glass. The channel is two mirrored halves, whose backs are capped with hydrogen and face each other across a gap.", "check_against_measurements": {"summary": "Barriers for holes were compared with 18 photoemission values from three groups, mostly of simple oxides on GaN. A change of insulator within one group's values was 0.63 eV off, against 1.03 eV for predicting no change, but among the metal oxides alone it was hardly better than predicting no change. Barriers for electrons failed the same check (1.6 eV off, no better than no change), and oxynitrides, the interface's own dipole and the other properties are unchecked.", "properties": {"barrier for holes": {"bar": "missed, with an error in a change of 0.63 eV, where 0.5 was allowed and predicting no change gives 1.03", "least_change_taken_as_resolved": "0.65 eV"}}, "failed": {"barrier for electrons": "an error in a change of 1.63 eV, against a bar of 0.50 and 1.60 for predicting no change"}}, "known_limit": "Against 12 measured cases on GaN and SiC, ten of this method's conduction edges were within about 0.8 eV, as often high as low. MgO's was about 3 eV too low, and that of an oxide of Al and Ti 1.5 eV too high. So a change in the barrier for electrons between insulators was no better than predicting none. Where our DFT code holds a lanthanide's 4f shell in the core, it uses pslibrary's PAW files with an added f projector. That projector was set by agreement with VASP, so a repeat in VASP isn't wholly independent.", "caveats": ["The learned potential treated Dy as Y. DFT has Dy with its 4f shell in the core, so the edges leave out any 4f levels.", "By our own rule, a cell is partly crystallised if its cations' strongest Bragg peak is over half a perfect crystal's. Glassy ones have 0.15 to 0.4 of it, and some lie between.", "The hybrid's gaps of these glasses can miss those of real films by about 2 eV either way. Silica's is 9.9 eV against a measured 8.9 (Afanas'ev and Stesmans, 2000), and MgO's barriers on GaN are 2.3 eV for holes and 0.1 for electrons, against a measured 1.2 and 2.8 (Supardan and colleagues, 2019)."], "against_photoemission": "This very pair wasn't compared. In the check's ZrO₂ on GaN, the insulator's conduction edge over the channel's valence edge is 0.32 eV below one group's measured value, and the barrier for holes is 0.75 eV above one group's measured value. This design may miss by another amount.", "quench_ps": 13.8, "partly_crystallised": false, "strongest_bragg_peak_of_the_cations": 0.485, "barriers_ev": {"electrons": 1.033, "holes": 1.311}, "r2scan_gap_at_one_k_point_ev": 2.34, "largest_force_left_ev_angstrom": 0.097, "structure_from_learned_potential": {"lattice_angstrom": [[9.567, 5.524, 0.0], [-9.567, 5.524, 0.0], [0.0, 0.0, 44.606]], "sites_fractional": [["Ga", 0.0039, 0.4996, 0.6282], ["Ga", 0.1646, 0.8274, 0.6266], ["Ga", 0.0022, 0.0016, 0.6279], ["Ga", 0.169, 0.3357, 0.6291], ["Ga", 0.3373, 0.6697, 0.6264], ["Ga", 0.3317, 0.1583, 0.6278], ["Ga", 0.5019, 0.4956, 0.6294], ["Ga", 0.662, 0.8243, 0.6298], ["Ga", 0.5067, 0.9979, 0.6304], ["Ga", 0.6654, 0.3282, 0.629], ["Ga", 0.8315, 0.666, 0.6293], ["Ga", 0.8365, 0.165, 0.6292], ["N", 0.1677, 0.6641, 0.6129], ["N", 0.337, 0.9943, 0.6148], ["N", 0.17, 0.1691, 0.6143], ["N", 0.3372, 0.4997, 0.6151], ["N", 0.5041, 0.8344, 0.6136], ["N", 0.4983, 0.3275, 0.6146], ["N", 0.6655, 0.6615, 0.6142], ["N", 0.8306, 0.9945, 0.6157], ["N", 0.6703, 0.1651, 0.6147], ["N", 0.8333, 0.498, 0.6158], ["N", 0.9969, 0.8322, 0.614], ["N", 0.0011, 0.3317, 0.6143], ["Ga", 0.1666, 0.6661, 0.5699], ["Ga", 0.3347, 0.9993, 0.5709], ["Ga", 0.1673, 0.1674, 0.5706], ["Ga", 0.334, 0.4996, 0.571], ["Ga", 0.5011, 0.8343, 0.5705], ["Ga", 0.5, 0.3329, 0.5709], ["Ga", 0.6665, 0.6662, 0.5708], ["Ga", 0.8324, 0.999, 0.5713], ["Ga", 0.667, 0.1662, 0.5711], ["Ga", 0.8332, 0.4998, 0.5714], ["Ga", 0.9989, 0.833, 0.5705], ["Ga", 0.0, 0.333, 0.5708], ["N", 0.0, 0.5, 0.5564], ["N", 0.1667, 0.8333, 0.5564], ["N", 0.0, 0.0, 0.5564], ["N", 0.1667, 0.3333, 0.5564], ["N", 0.3333, 0.6667, 0.5564], ["N", 0.3333, 0.1667, 0.5564], ["N", 0.5, 0.5, 0.5564], ["N", 0.6667, 0.8333, 0.5564], ["N", 0.5, 0.0, 0.5564], ["N", 0.6667, 0.3333, 0.5564], ["N", 0.8333, 0.6667, 0.5564], ["N", 0.8333, 0.1667, 0.5564], ["Ga", 0.0, 0.5, 0.5126], ["Ga", 0.1667, 0.8333, 0.5126], ["Ga", 0.0, 0.0, 0.5126], ["Ga", 0.1667, 0.3333, 0.5126], ["Ga", 0.3333, 0.6667, 0.5126], ["Ga", 0.3333, 0.1667, 0.5126], ["Ga", 0.5, 0.5, 0.5126], ["Ga", 0.6667, 0.8333, 0.5126], ["Ga", 0.5, 0.0, 0.5126], ["Ga", 0.6667, 0.3333, 0.5126], ["Ga", 0.8333, 0.6667, 0.5126], ["Ga", 0.8333, 0.1667, 0.5126], ["N", 0.1667, 0.6667, 0.4982], ["N", 0.3333, 1.0, 0.4982], ["N", 0.1667, 0.1667, 0.4982], ["N", 0.3333, 0.5, 0.4982], ["N", 0.5, 0.8333, 0.4982], ["N", 0.5, 0.3333, 0.4982], ["N", 0.6667, 0.6667, 0.4982], ["N", 0.8333, 1.0, 0.4982], ["N", 0.6667, 0.1667, 0.4982], ["N", 0.8333, 0.5, 0.4982], ["N", 0.0, 0.8333, 0.4982], ["N", 1.0, 0.3333, 0.4982], ["Ga", 0.1667, 0.6667, 0.4543], ["Ga", 0.3333, 1.0, 0.4543], ["Ga", 0.1667, 0.1667, 0.4543], ["Ga", 0.3333, 0.5, 0.4543], ["Ga", 0.5, 0.8333, 0.4543], ["Ga", 0.5, 0.3333, 0.4543], ["Ga", 0.6667, 0.6667, 0.4543], ["Ga", 0.8333, 1.0, 0.4543], ["Ga", 0.6667, 0.1667, 0.4543], ["Ga", 0.8333, 0.5, 0.4543], ["Ga", 0.0, 0.8333, 0.4543], ["Ga", 1.0, 0.3333, 0.4543], ["N", 0.0, 0.5, 0.44], ["N", 0.1667, 0.8333, 0.44], ["N", 0.0, 0.0, 0.44], ["N", 0.1667, 0.3333, 0.44], ["N", 0.3333, 0.6667, 0.44], ["N", 0.3333, 0.1667, 0.44], ["N", 0.5, 0.5, 0.44], ["N", 0.6667, 0.8333, 0.44], ["N", 0.5, 0.0, 0.44], ["N", 0.6667, 0.3333, 0.44], ["N", 0.8333, 0.6667, 0.44], ["N", 0.8333, 0.1667, 0.44], ["Ga", 0.0, 0.5, 0.3961], ["Ga", 0.1667, 0.8333, 0.3961], ["Ga", 0.0, 0.0, 0.3961], ["Ga", 0.1667, 0.3333, 0.3961], ["Ga", 0.3333, 0.6667, 0.3961], ["Ga", 0.3333, 0.1667, 0.3961], ["Ga", 0.5, 0.5, 0.3961], ["Ga", 0.6667, 0.8333, 0.3961], ["Ga", 0.5, 0.0, 0.3961], ["Ga", 0.6667, 0.3333, 0.3961], ["Ga", 0.8333, 0.6667, 0.3961], ["Ga", 0.8333, 0.1667, 0.3961], ["N", 0.1667, 0.6667, 0.3818], ["N", 0.3333, 1.0, 0.3818], ["N", 0.1667, 0.1667, 0.3818], ["N", 0.3333, 0.5, 0.3818], ["N", 0.5, 0.8333, 0.3818], ["N", 0.5, 0.3333, 0.3818], ["N", 0.6667, 0.6667, 0.3818], ["N", 0.8333, 1.0, 0.3818], ["N", 0.6667, 0.1667, 0.3818], ["N", 0.8333, 0.5, 0.3818], ["N", 0.0, 0.8333, 0.3818], ["N", 1.0, 0.3333, 0.3818], ["H", 0.3333, 1.0, 0.3589], ["H", 0.1667, 0.1667, 0.3589], ["H", 0.3333, 0.5, 0.3589], ["H", 0.5, 0.8333, 0.3589], ["H", 0.6667, 0.6667, 0.3589], ["H", 0.6667, 0.1667, 0.3589], ["H", 0.8333, 0.5, 0.3589], ["H", 0.0, 0.8333, 0.3589], ["H", 1.0, 0.3333, 0.3589], ["Ga", 0.0028, 0.5043, 0.9989], ["Ga", 0.1634, 0.833, 0.9998], ["Ga", 0.0025, 0.0047, 0.9979], ["Ga", 0.1683, 0.3395, 0.9986], ["Ga", 0.3355, 0.6718, 0.001], ["Ga", 0.3369, 0.1678, 0.9992], ["Ga", 0.4979, 0.5009, 0.0011], ["Ga", 0.6666, 0.8326, 0.0007], ["Ga", 0.5012, 0.9996, 0.9996], ["Ga", 0.6675, 0.3346, 0.003], ["Ga", 0.8286, 0.6652, 0.9999], ["Ga", 0.8365, 0.1643, 0.0013], ["N", 0.1669, 0.6692, 0.0144], ["N", 0.333, 0.9981, 0.0139], ["N", 0.1695, 0.1721, 0.0131], ["N", 0.3323, 0.5029, 0.0143], ["N", 0.5011, 0.8353, 0.0153], ["N", 0.4992, 0.3334, 0.0152], ["N", 0.6656, 0.6659, 0.015], ["N", 0.8355, 0.9977, 0.0146], ["N", 0.6686, 0.1665, 0.0144], ["N", 0.8368, 0.5026, 0.0145], ["N", 0.9962, 0.8347, 0.0135], ["N", 0.0009, 0.3371, 0.0138], ["Ga", 0.1666, 0.6671, 0.0581], ["Ga", 0.3335, 0.9996, 0.0577], ["Ga", 0.167, 0.1675, 0.0573], ["Ga", 0.3329, 0.5001, 0.0581], ["Ga", 0.5002, 0.8337, 0.0585], ["Ga", 0.4991, 0.3329, 0.0585], ["Ga", 0.6668, 0.6666, 0.0584], ["Ga", 0.8341, 0.9992, 0.0582], ["Ga", 0.6667, 0.1659, 0.0583], ["Ga", 0.8348, 0.501, 0.0583], ["Ga", 0.9993, 0.8339, 0.0576], ["Ga", 0.0007, 0.3344, 0.0578], ["N", 0.0, 0.5, 0.0726], ["N", 0.1667, 0.8333, 0.0726], ["N", 0.0, 0.0, 0.0726], ["N", 0.1667, 0.3333, 0.0726], ["N", 0.3333, 0.6667, 0.0726], ["N", 0.3333, 0.1667, 0.0726], ["N", 0.5, 0.5, 0.0726], ["N", 0.6667, 0.8333, 0.0726], ["N", 0.5, 0.0, 0.0726], ["N", 0.6667, 0.3333, 0.0726], ["N", 0.8333, 0.6667, 0.0726], ["N", 0.8333, 0.1667, 0.0726], ["Ga", 0.0, 0.5, 0.1164], ["Ga", 0.1667, 0.8333, 0.1164], ["Ga", 0.0, 0.0, 0.1164], ["Ga", 0.1667, 0.3333, 0.1164], ["Ga", 0.3333, 0.6667, 0.1164], ["Ga", 0.3333, 0.1667, 0.1164], ["Ga", 0.5, 0.5, 0.1164], ["Ga", 0.6667, 0.8333, 0.1164], ["Ga", 0.5, 0.0, 0.1164], ["Ga", 0.6667, 0.3333, 0.1164], ["Ga", 0.8333, 0.6667, 0.1164], ["Ga", 0.8333, 0.1667, 0.1164], ["N", 0.1667, 0.6667, 0.1308], ["N", 0.3333, 1.0, 0.1308], ["N", 0.1667, 0.1667, 0.1308], ["N", 0.3333, 0.5, 0.1308], ["N", 0.5, 0.8333, 0.1308], ["N", 0.5, 0.3333, 0.1308], ["N", 0.6667, 0.6667, 0.1308], ["N", 0.8333, 1.0, 0.1308], ["N", 0.6667, 0.1667, 0.1308], ["N", 0.8333, 0.5, 0.1308], ["N", 0.0, 0.8333, 0.1308], ["N", 1.0, 0.3333, 0.1308], ["Ga", 0.1667, 0.6667, 0.1747], ["Ga", 0.3333, 1.0, 0.1747], ["Ga", 0.1667, 0.1667, 0.1747], ["Ga", 0.3333, 0.5, 0.1747], ["Ga", 0.5, 0.8333, 0.1747], ["Ga", 0.5, 0.3333, 0.1747], ["Ga", 0.6667, 0.6667, 0.1747], ["Ga", 0.8333, 1.0, 0.1747], ["Ga", 0.6667, 0.1667, 0.1747], ["Ga", 0.8333, 0.5, 0.1747], ["Ga", 0.0, 0.8333, 0.1747], ["Ga", 1.0, 0.3333, 0.1747], ["N", 0.0, 0.5, 0.189], ["N", 0.1667, 0.8333, 0.189], ["N", 0.0, 0.0, 0.189], ["N", 0.1667, 0.3333, 0.189], ["N", 0.3333, 0.6667, 0.189], ["N", 0.3333, 0.1667, 0.189], ["N", 0.5, 0.5, 0.189], ["N", 0.6667, 0.8333, 0.189], ["N", 0.5, 0.0, 0.189], ["N", 0.6667, 0.3333, 0.189], ["N", 0.8333, 0.6667, 0.189], ["N", 0.8333, 0.1667, 0.189], ["Ga", 0.0, 0.5, 0.2329], ["Ga", 0.1667, 0.8333, 0.2329], ["Ga", 0.0, 0.0, 0.2329], ["Ga", 0.1667, 0.3333, 0.2329], ["Ga", 0.3333, 0.6667, 0.2329], ["Ga", 0.3333, 0.1667, 0.2329], ["Ga", 0.5, 0.5, 0.2329], ["Ga", 0.6667, 0.8333, 0.2329], ["Ga", 0.5, 0.0, 0.2329], ["Ga", 0.6667, 0.3333, 0.2329], ["Ga", 0.8333, 0.6667, 0.2329], ["Ga", 0.8333, 0.1667, 0.2329], ["N", 0.1667, 0.6667, 0.2472], ["N", 0.3333, 1.0, 0.2472], ["N", 0.1667, 0.1667, 0.2472], ["N", 0.3333, 0.5, 0.2472], ["N", 0.5, 0.8333, 0.2472], ["N", 0.5, 0.3333, 0.2472], ["N", 0.6667, 0.6667, 0.2472], ["N", 0.8333, 1.0, 0.2472], ["N", 0.6667, 0.1667, 0.2472], ["N", 0.8333, 0.5, 0.2472], ["N", 0.0, 0.8333, 0.2472], ["N", 1.0, 0.3333, 0.2472], ["H", 0.3333, 1.0, 0.2701], ["H", 0.1667, 0.1667, 0.2701], ["H", 0.3333, 0.5, 0.2701], ["H", 0.5, 0.8333, 0.2701], ["H", 0.6667, 0.6667, 0.2701], ["H", 0.6667, 0.1667, 0.2701], ["H", 0.8333, 0.5, 0.2701], ["H", 0.0, 0.8333, 0.2701], ["H", 1.0, 0.3333, 0.2701], ["O", 0.3713, 0.6698, 0.9045], ["O", 0.17, 0.3935, 0.8956], ["Zr", 0.2044, 0.5491, 0.696], ["O", 0.9955, 0.0336, 0.7892], ["Zr", 0.1878, 0.0088, 0.9331], ["O", 0.855, 0.1721, 0.6711], ["O", 0.7874, 0.5464, 0.903], ["Zr", 0.3338, 0.4148, 0.7442], ["O", 0.5502, 0.998, 0.6711], ["O", 0.2535, 0.6952, 0.8396], ["Zr", 0.4315, 0.8717, 0.8199], ["O", 0.3158, 0.7611, 0.7213], ["O", 0.5947, 0.019, 0.9001], ["O", 0.3413, 0.6931, 0.6671], ["Zr", 0.174, 0.7536, 0.7517], ["O", 0.8832, 0.9668, 0.8408], ["O", 0.4244, 0.6878, 0.794], ["O", 0.7652, 0.624, 0.7948], ["O", 0.0305, 0.5428, 0.9568], ["Dy", 0.4636, 0.0813, 0.7615], ["Zr", 0.3793, 0.2988, 0.8117], ["O", 0.8943, 0.2153, 0.7879], ["O", 0.8116, 0.3905, 0.7767], ["O", 0.0325, 0.0373, 0.9563], ["Zr", 0.5835, 0.6589, 0.809], ["O", 0.7779, 0.3857, 0.8458], ["Zr", 0.5023, 0.6461, 0.877], ["O", 0.6438, 0.8143, 0.9603], ["O", 0.264, 0.985, 0.733], ["Zr", 0.9586, 0.3771, 0.7511], ["O", 0.0886, 0.614, 0.8978], ["O", 0.8037, 0.6293, 0.9581], ["O", 0.5619, 0.8007, 0.8431], ["O", 0.836, 0.3819, 0.7159], ["Zr", 0.681, 0.4669, 0.7658], ["O", 0.6663, 0.3369, 0.9613], ["Zr", 0.7349, 0.9838, 0.8686], ["O", 0.1835, 0.162, 0.9066], ["O", 0.8101, 0.6555, 0.6714], ["Zr", 0.1624, 0.8028, 0.869], ["O", 0.5291, 0.4502, 0.7292], ["O", 0.593, 0.0073, 0.7278], ["O", 0.8454, 0.1825, 0.8463], ["Zr", 0.7323, 0.2288, 0.8117], ["O", 0.0453, 0.8304, 0.9035], ["Dy", 0.7024, 0.192, 0.9347], ["O", 0.2774, 0.2421, 0.7199], ["O", 0.5869, 0.0617, 0.8433], ["Zr", 0.0014, 0.1691, 0.8223], ["O", 0.6122, 0.0383, 0.7886], ["Zr", 0.9708, 0.6659, 0.9308], ["O", 0.1966, 0.2066, 0.8393], ["Zr", 0.1884, 0.5363, 0.9311], ["O", 0.1606, 0.3562, 0.6706], ["O", 0.0132, 0.777, 0.8418], ["O", 0.3951, 0.5763, 0.7144], ["Zr", 0.1294, 0.0266, 0.7597], ["O", 0.3384, 0.1412, 0.9588], ["O", 0.6569, 0.6153, 0.849], ["Dy", 0.9688, 0.4026, 0.8717], ["O", 0.5615, 0.2302, 0.7251], ["O", 0.4941, 0.4883, 0.9602], ["Zr", 0.9152, 0.8272, 0.8107], ["O", 0.9141, 0.3125, 0.9144], ["O", 0.85, 0.1509, 0.9605], ["O", 0.1258, 0.8151, 0.6665], ["O", 0.1182, 0.5574, 0.7782], ["O", 0.3294, 0.8718, 0.7821], ["Zr", 0.6439, 0.6376, 0.7016], ["Zr", 0.4781, 0.097, 0.8763], ["O", 0.4584, 0.2761, 0.8534], ["O", 0.3362, 0.6859, 0.9591], ["O", 0.778, 0.593, 0.7287], ["O", 0.4911, 0.4642, 0.8965], ["O", 0.1574, 0.3671, 0.9567], ["O", 0.6518, 0.7985, 0.7263], ["O", 0.3835, 0.4931, 0.8403], ["Zr", 0.9242, 0.5936, 0.6987], ["O", 0.124, 0.8268, 0.9587], ["Dy", 0.7488, 0.9861, 0.7588], ["O", 0.3081, 0.1522, 0.7809], ["Zr", 0.504, 0.8276, 0.7002], ["O", 0.6464, 0.8088, 0.8989], ["O", 0.5654, 0.2731, 0.7956], ["Zr", 0.2844, 0.315, 0.8783], ["O", 0.7326, 0.8329, 0.7922], ["Zr", 0.7004, 0.1811, 0.6995], ["O", 0.8688, 0.1742, 0.728], ["O", 0.0181, 0.0262, 0.7242], ["Zr", 0.5208, 0.836, 0.9341], ["Zr", 0.661, 0.4488, 0.8677], ["O", 0.0283, 0.5242, 0.6692], ["O", 0.069, 0.5681, 0.7259], ["Zr", 0.145, 0.9618, 0.6933], ["Zr", 0.0052, 0.1864, 0.93], ["O", 0.3278, 0.9557, 0.8443], ["O", 0.0421, 0.7779, 0.7199], ["O", 0.0848, 0.3806, 0.8351], ["O", 0.0561, 0.8371, 0.7785], ["O", 0.6374, 0.2936, 0.67], ["O", 0.2333, 0.3606, 0.7864], ["O", 0.8856, 0.0645, 0.8982], ["O", 0.5153, 0.4713, 0.6708], ["O", 0.5924, 0.2792, 0.902], ["Zr", 0.0226, 0.1874, 0.6977], ["Zr", 0.232, 0.5346, 0.8107], ["O", 0.528, 0.9981, 0.9585], ["O", 0.3099, 0.9718, 0.9006], ["O", 0.0322, 0.0372, 0.6688], ["O", 0.4983, 0.4714, 0.7837], ["Zr", 0.467, 0.2918, 0.6953], ["Zr", 0.6215, 0.4599, 0.9367], ["O", 0.3228, 0.1266, 0.6698], ["O", 0.6223, 0.7721, 0.6698], ["O", 0.1296, 0.3707, 0.7275]]}, "structure_after_r2scan": {"lattice_angstrom": [[9.567, 5.524, 0.0], [-9.567, 5.524, 0.0], [0.0, 0.0, 44.606]], "sites_fractional": [["Ga", 0.0024, 0.5005, 0.6286], ["Ga", 0.1644, 0.829, 0.6267], ["Ga", 0.0007, 0.002, 0.6282], ["Ga", 0.1677, 0.3365, 0.6295], ["Ga", 0.3357, 0.6703, 0.6268], ["Ga", 0.3304, 0.159, 0.6281], ["Ga", 0.5006, 0.4964, 0.6295], ["Ga", 0.6606, 0.8248, 0.6301], ["Ga", 0.5055, 0.9987, 0.6305], ["Ga", 0.6639, 0.3288, 0.6293], ["Ga", 0.8304, 0.6665, 0.6295], ["Ga", 0.8351, 0.1658, 0.6293], ["N", 0.1665, 0.6648, 0.613], ["N", 0.3367, 0.996, 0.6148], ["N", 0.1688, 0.1697, 0.6146], ["N", 0.3359, 0.5005, 0.6153], ["N", 0.5029, 0.8348, 0.6138], ["N", 0.4972, 0.3283, 0.6148], ["N", 0.6644, 0.6622, 0.6144], ["N", 0.8293, 0.9951, 0.6159], ["N", 0.6691, 0.1657, 0.6149], ["N", 0.832, 0.4987, 0.6159], ["N", 0.9962, 0.833, 0.6142], ["N", 0.0001, 0.3326, 0.6145], ["Ga", 0.1665, 0.6662, 0.57], ["Ga", 0.3347, 0.9996, 0.5709], ["Ga", 0.1672, 0.1677, 0.5708], ["Ga", 0.3338, 0.4997, 0.5711], ["Ga", 0.501, 0.8344, 0.5707], ["Ga", 0.4998, 0.3329, 0.571], ["Ga", 0.6664, 0.6663, 0.5709], ["Ga", 0.8322, 0.999, 0.5714], ["Ga", 0.6669, 0.1663, 0.5712], ["Ga", 0.8331, 0.4999, 0.5714], ["Ga", 0.9987, 0.8331, 0.5706], ["Ga", 1.0, 0.3332, 0.5709], ["N", 0.0, 0.5, 0.5564], ["N", 0.1667, 0.8333, 0.5564], ["N", 0.0, 0.0, 0.5564], ["N", 0.1667, 0.3333, 0.5564], ["N", 0.3333, 0.6667, 0.5564], ["N", 0.3333, 0.1667, 0.5564], ["N", 0.5, 0.5, 0.5564], ["N", 0.6667, 0.8333, 0.5564], ["N", 0.5, 0.0, 0.5564], ["N", 0.6667, 0.3333, 0.5564], ["N", 0.8333, 0.6667, 0.5564], ["N", 0.8333, 0.1667, 0.5564], ["Ga", 0.0, 0.5, 0.5126], ["Ga", 0.1667, 0.8333, 0.5126], ["Ga", 0.0, 0.0, 0.5126], ["Ga", 0.1667, 0.3333, 0.5126], ["Ga", 0.3333, 0.6667, 0.5126], ["Ga", 0.3333, 0.1667, 0.5126], ["Ga", 0.5, 0.5, 0.5126], ["Ga", 0.6667, 0.8333, 0.5126], ["Ga", 0.5, 0.0, 0.5126], ["Ga", 0.6667, 0.3333, 0.5126], ["Ga", 0.8333, 0.6667, 0.5126], ["Ga", 0.8333, 0.1667, 0.5126], ["N", 0.1667, 0.6667, 0.4982], ["N", 0.3333, 1.0, 0.4982], ["N", 0.1667, 0.1667, 0.4982], ["N", 0.3333, 0.5, 0.4982], ["N", 0.5, 0.8333, 0.4982], ["N", 0.5, 0.3333, 0.4982], ["N", 0.6667, 0.6667, 0.4982], ["N", 0.8333, 1.0, 0.4982], ["N", 0.6667, 0.1667, 0.4982], ["N", 0.8333, 0.5, 0.4982], ["N", 0.0, 0.8333, 0.4982], ["N", 1.0, 0.3333, 0.4982], ["Ga", 0.1667, 0.6667, 0.4543], ["Ga", 0.3333, 1.0, 0.4543], ["Ga", 0.1667, 0.1667, 0.4543], ["Ga", 0.3333, 0.5, 0.4543], ["Ga", 0.5, 0.8333, 0.4543], ["Ga", 0.5, 0.3333, 0.4543], ["Ga", 0.6667, 0.6667, 0.4543], ["Ga", 0.8333, 1.0, 0.4543], ["Ga", 0.6667, 0.1667, 0.4543], ["Ga", 0.8333, 0.5, 0.4543], ["Ga", 0.0, 0.8333, 0.4543], ["Ga", 1.0, 0.3333, 0.4543], ["N", 0.0, 0.5, 0.44], ["N", 0.1667, 0.8333, 0.44], ["N", 0.0, 0.0, 0.44], ["N", 0.1667, 0.3333, 0.44], ["N", 0.3333, 0.6667, 0.44], ["N", 0.3333, 0.1667, 0.44], ["N", 0.5, 0.5, 0.44], ["N", 0.6667, 0.8333, 0.44], ["N", 0.5, 0.0, 0.44], ["N", 0.6667, 0.3333, 0.44], ["N", 0.8333, 0.6667, 0.44], ["N", 0.8333, 0.1667, 0.44], ["Ga", 0.0, 0.5, 0.3961], ["Ga", 0.1667, 0.8333, 0.3961], ["Ga", 0.0, 0.0, 0.3961], ["Ga", 0.1667, 0.3333, 0.3961], ["Ga", 0.3333, 0.6667, 0.3961], ["Ga", 0.3333, 0.1667, 0.3961], ["Ga", 0.5, 0.5, 0.3961], ["Ga", 0.6667, 0.8333, 0.3961], ["Ga", 0.5, 0.0, 0.3961], ["Ga", 0.6667, 0.3333, 0.3961], ["Ga", 0.8333, 0.6667, 0.3961], ["Ga", 0.8333, 0.1667, 0.3961], ["N", 0.1667, 0.6667, 0.3818], ["N", 0.3333, 1.0, 0.3818], ["N", 0.1667, 0.1667, 0.3818], ["N", 0.3333, 0.5, 0.3818], ["N", 0.5, 0.8333, 0.3818], ["N", 0.5, 0.3333, 0.3818], ["N", 0.6667, 0.6667, 0.3818], ["N", 0.8333, 1.0, 0.3818], ["N", 0.6667, 0.1667, 0.3818], ["N", 0.8333, 0.5, 0.3818], ["N", 0.0, 0.8333, 0.3818], ["N", 1.0, 0.3333, 0.3818], ["H", 0.3333, 1.0, 0.3589], ["H", 0.1667, 0.1667, 0.3589], ["H", 0.3333, 0.5, 0.3589], ["H", 0.5, 0.8333, 0.3589], ["H", 0.6667, 0.6667, 0.3589], ["H", 0.6667, 0.1667, 0.3589], ["H", 0.8333, 0.5, 0.3589], ["H", 0.0, 0.8333, 0.3589], ["H", 1.0, 0.3333, 0.3589], ["Ga", 0.003, 0.5059, 0.9993], ["Ga", 0.163, 0.8335, 0.9998], ["Ga", 0.002, 0.0052, 0.998], ["Ga", 0.1681, 0.3402, 0.9989], ["Ga", 0.335, 0.672, 0.0009], ["Ga", 0.3363, 0.168, 0.9992], ["Ga", 0.4982, 0.5004, 0.0011], ["Ga", 0.6659, 0.8326, 0.0005], ["Ga", 0.5019, 0.0001, 0.9995], ["Ga", 0.6676, 0.334, 0.0028], ["Ga", 0.8282, 0.6648, 1.0], ["Ga", 0.8369, 0.1656, 0.0015], ["N", 0.1672, 0.6704, 0.0146], ["N", 0.3332, 0.9985, 0.0137], ["N", 0.1692, 0.1726, 0.0132], ["N", 0.3328, 0.5034, 0.0143], ["N", 0.501, 0.8353, 0.0153], ["N", 0.4997, 0.3331, 0.0152], ["N", 0.6654, 0.666, 0.0149], ["N", 0.835, 0.9981, 0.0145], ["N", 0.6688, 0.1666, 0.0146], ["N", 0.8363, 0.5025, 0.0146], ["N", 0.9958, 0.835, 0.0134], ["N", 0.0014, 0.3385, 0.0141], ["Ga", 0.1667, 0.6674, 0.0582], ["Ga", 0.3335, 0.9996, 0.0576], ["Ga", 0.167, 0.1676, 0.0573], ["Ga", 0.3329, 0.5002, 0.0581], ["Ga", 0.5002, 0.8338, 0.0584], ["Ga", 0.4992, 0.3329, 0.0585], ["Ga", 0.6668, 0.6667, 0.0583], ["Ga", 0.8339, 0.9991, 0.0581], ["Ga", 0.6667, 0.166, 0.0583], ["Ga", 0.8346, 0.5009, 0.0583], ["Ga", 0.9991, 0.8339, 0.0575], ["Ga", 0.0007, 0.3346, 0.0579], ["N", 0.0, 0.5, 0.0726], ["N", 0.1667, 0.8333, 0.0726], ["N", 0.0, 0.0, 0.0726], ["N", 0.1667, 0.3333, 0.0726], ["N", 0.3333, 0.6667, 0.0726], ["N", 0.3333, 0.1667, 0.0726], ["N", 0.5, 0.5, 0.0726], ["N", 0.6667, 0.8333, 0.0726], ["N", 0.5, 0.0, 0.0726], ["N", 0.6667, 0.3333, 0.0726], ["N", 0.8333, 0.6667, 0.0726], ["N", 0.8333, 0.1667, 0.0726], ["Ga", 0.0, 0.5, 0.1164], ["Ga", 0.1667, 0.8333, 0.1164], ["Ga", 0.0, 0.0, 0.1164], ["Ga", 0.1667, 0.3333, 0.1164], ["Ga", 0.3333, 0.6667, 0.1164], ["Ga", 0.3333, 0.1667, 0.1164], ["Ga", 0.5, 0.5, 0.1164], ["Ga", 0.6667, 0.8333, 0.1164], ["Ga", 0.5, 0.0, 0.1164], ["Ga", 0.6667, 0.3333, 0.1164], ["Ga", 0.8333, 0.6667, 0.1164], ["Ga", 0.8333, 0.1667, 0.1164], ["N", 0.1667, 0.6667, 0.1308], ["N", 0.3333, 1.0, 0.1308], ["N", 0.1667, 0.1667, 0.1308], ["N", 0.3333, 0.5, 0.1308], ["N", 0.5, 0.8333, 0.1308], ["N", 0.5, 0.3333, 0.1308], ["N", 0.6667, 0.6667, 0.1308], ["N", 0.8333, 1.0, 0.1308], ["N", 0.6667, 0.1667, 0.1308], ["N", 0.8333, 0.5, 0.1308], ["N", 0.0, 0.8333, 0.1308], ["N", 1.0, 0.3333, 0.1308], ["Ga", 0.1667, 0.6667, 0.1747], ["Ga", 0.3333, 1.0, 0.1747], ["Ga", 0.1667, 0.1667, 0.1747], ["Ga", 0.3333, 0.5, 0.1747], ["Ga", 0.5, 0.8333, 0.1747], ["Ga", 0.5, 0.3333, 0.1747], ["Ga", 0.6667, 0.6667, 0.1747], ["Ga", 0.8333, 1.0, 0.1747], ["Ga", 0.6667, 0.1667, 0.1747], ["Ga", 0.8333, 0.5, 0.1747], ["Ga", 0.0, 0.8333, 0.1747], ["Ga", 1.0, 0.3333, 0.1747], ["N", 0.0, 0.5, 0.189], ["N", 0.1667, 0.8333, 0.189], ["N", 0.0, 0.0, 0.189], ["N", 0.1667, 0.3333, 0.189], ["N", 0.3333, 0.6667, 0.189], ["N", 0.3333, 0.1667, 0.189], ["N", 0.5, 0.5, 0.189], ["N", 0.6667, 0.8333, 0.189], ["N", 0.5, 0.0, 0.189], ["N", 0.6667, 0.3333, 0.189], ["N", 0.8333, 0.6667, 0.189], ["N", 0.8333, 0.1667, 0.189], ["Ga", 0.0, 0.5, 0.2329], ["Ga", 0.1667, 0.8333, 0.2329], ["Ga", 0.0, 0.0, 0.2329], ["Ga", 0.1667, 0.3333, 0.2329], ["Ga", 0.3333, 0.6667, 0.2329], ["Ga", 0.3333, 0.1667, 0.2329], ["Ga", 0.5, 0.5, 0.2329], ["Ga", 0.6667, 0.8333, 0.2329], ["Ga", 0.5, 0.0, 0.2329], ["Ga", 0.6667, 0.3333, 0.2329], ["Ga", 0.8333, 0.6667, 0.2329], ["Ga", 0.8333, 0.1667, 0.2329], ["N", 0.1667, 0.6667, 0.2472], ["N", 0.3333, 1.0, 0.2472], ["N", 0.1667, 0.1667, 0.2472], ["N", 0.3333, 0.5, 0.2472], ["N", 0.5, 0.8333, 0.2472], ["N", 0.5, 0.3333, 0.2472], ["N", 0.6667, 0.6667, 0.2472], ["N", 0.8333, 1.0, 0.2472], ["N", 0.6667, 0.1667, 0.2472], ["N", 0.8333, 0.5, 0.2472], ["N", 0.0, 0.8333, 0.2472], ["N", 1.0, 0.3333, 0.2472], ["H", 0.3333, 1.0, 0.2701], ["H", 0.1667, 0.1667, 0.2701], ["H", 0.3333, 0.5, 0.2701], ["H", 0.5, 0.8333, 0.2701], ["H", 0.6667, 0.6667, 0.2701], ["H", 0.6667, 0.1667, 0.2701], ["H", 0.8333, 0.5, 0.2701], ["H", 0.0, 0.8333, 0.2701], ["H", 1.0, 0.3333, 0.2701], ["O", 0.3687, 0.6673, 0.9047], ["O", 0.168, 0.3919, 0.8959], ["Zr", 0.1999, 0.551, 0.6965], ["O", 0.9932, 0.0366, 0.7897], ["Zr", 0.1863, 0.0103, 0.9331], ["O", 0.851, 0.1737, 0.6712], ["O", 0.7868, 0.5477, 0.9029], ["Zr", 0.3297, 0.4154, 0.7444], ["O", 0.546, 0.9996, 0.6714], ["O", 0.2512, 0.6972, 0.8399], ["Zr", 0.429, 0.8729, 0.8197], ["O", 0.3105, 0.7607, 0.7216], ["O", 0.5866, 0.0181, 0.9], ["O", 0.3372, 0.6934, 0.6674], ["Zr", 0.1691, 0.7558, 0.7519], ["O", 0.8821, 0.9724, 0.8417], ["O", 0.4217, 0.6901, 0.7945], ["O", 0.7629, 0.6271, 0.7948], ["O", 0.0314, 0.5484, 0.9576], ["Dy", 0.4586, 0.0835, 0.7618], ["Zr", 0.377, 0.3005, 0.8119], ["O", 0.8927, 0.2195, 0.7882], ["O", 0.8091, 0.3946, 0.7773], ["O", 0.0317, 0.0394, 0.9564], ["Zr", 0.5807, 0.6612, 0.8094], ["O", 0.7759, 0.387, 0.8461], ["Zr", 0.501, 0.6474, 0.8772], ["O", 0.6417, 0.8131, 0.9601], ["O", 0.2584, 0.9839, 0.7336], ["Zr", 0.9547, 0.3787, 0.7518], ["O", 0.0887, 0.6185, 0.8978], ["O", 0.8024, 0.6259, 0.9584], ["O", 0.558, 0.8017, 0.8433], ["O", 0.8306, 0.3822, 0.7166], ["Zr", 0.677, 0.4691, 0.7661], ["O", 0.6669, 0.3319, 0.9612], ["Zr", 0.7292, 0.9866, 0.8681], ["O", 0.1775, 0.1618, 0.9065], ["O", 0.8078, 0.6561, 0.6715], ["Zr", 0.1609, 0.806, 0.869], ["O", 0.5245, 0.451, 0.7293], ["O", 0.5874, 0.0077, 0.7282], ["O", 0.8447, 0.1882, 0.8465], ["Zr", 0.73, 0.2319, 0.8117], ["O", 0.0438, 0.8327, 0.9038], ["Dy", 0.7072, 0.1905, 0.9336], ["O", 0.2733, 0.2413, 0.7207], ["O", 0.5866, 0.062, 0.8436], ["Zr", 0.0001, 0.1734, 0.8225], ["O", 0.609, 0.0418, 0.7886], ["Zr", 0.9694, 0.6673, 0.9308], ["O", 0.1946, 0.2085, 0.8396], ["Zr", 0.1833, 0.5348, 0.931], ["O", 0.1574, 0.3572, 0.671], ["O", 0.0113, 0.7807, 0.842], ["O", 0.3901, 0.5768, 0.7148], ["Zr", 0.1256, 0.0301, 0.7598], ["O", 0.3366, 0.1434, 0.9587], ["O", 0.6571, 0.6193, 0.849], ["Dy", 0.9664, 0.4048, 0.8722], ["O", 0.5566, 0.2302, 0.7252], ["O", 0.4953, 0.4843, 0.9604], ["Zr", 0.9125, 0.83, 0.811], ["O", 0.9271, 0.3324, 0.9167], ["O", 0.8534, 0.1551, 0.9609], ["O", 0.1323, 0.8231, 0.6666], ["O", 0.1133, 0.5587, 0.7789], ["O", 0.3254, 0.8726, 0.7823], ["Zr", 0.6398, 0.6401, 0.7017], ["Zr", 0.4761, 0.099, 0.8761], ["O", 0.4558, 0.2778, 0.8537], ["O", 0.3338, 0.6856, 0.9592], ["O", 0.7729, 0.5946, 0.7288], ["O", 0.4913, 0.4656, 0.8965], ["O", 0.1572, 0.369, 0.9572], ["O", 0.6445, 0.7982, 0.7269], ["O", 0.3817, 0.4949, 0.8407], ["Zr", 0.9177, 0.5921, 0.6993], ["O", 0.1235, 0.8298, 0.9588], ["Dy", 0.7429, 0.987, 0.7589], ["O", 0.3042, 0.1531, 0.7814], ["Zr", 0.4985, 0.8287, 0.7004], ["O", 0.6441, 0.8118, 0.8986], ["O", 0.5621, 0.2755, 0.7959], ["Zr", 0.284, 0.3161, 0.8784], ["O", 0.7294, 0.8367, 0.793], ["Zr", 0.6963, 0.1814, 0.6999], ["O", 0.8636, 0.1752, 0.7284], ["O", 0.0124, 0.0296, 0.7247], ["Zr", 0.5177, 0.8351, 0.9342], ["Zr", 0.6605, 0.4521, 0.8676], ["O", 0.0242, 0.5254, 0.6696], ["O", 0.0637, 0.5695, 0.7265], ["Zr", 0.142, 0.9633, 0.6935], ["Zr", 0.0081, 0.1901, 0.9302], ["O", 0.327, 0.958, 0.8443], ["O", 0.0362, 0.7789, 0.7197], ["O", 0.0857, 0.384, 0.8361], ["O", 0.0526, 0.84, 0.7785], ["O", 0.636, 0.2969, 0.6703], ["O", 0.231, 0.3634, 0.7868], ["O", 0.8699, 0.0782, 0.8998], ["O", 0.5114, 0.473, 0.671], ["O", 0.5947, 0.2811, 0.9019], ["Zr", 0.0175, 0.1885, 0.698], ["Zr", 0.2293, 0.5373, 0.8111], ["O", 0.5313, 0.9993, 0.9587], ["O", 0.3088, 0.9751, 0.9007], ["O", 0.0277, 0.0372, 0.6692], ["O", 0.4956, 0.4736, 0.784], ["Zr", 0.4644, 0.294, 0.6954], ["Zr", 0.6211, 0.4551, 0.9367], ["O", 0.3201, 0.13, 0.6701], ["O", 0.6205, 0.7752, 0.6702], ["O", 0.1253, 0.3723, 0.728]]}, "definitions": "The barrier for holes is the channel's valence edge less the insulator's, and that for electrons is the insulator's conduction edge less the channel's. By our own rule, the glass's valence edge passes over one filled level for every 20 anions, which in oxides usually puts it 0.2 to 0.7 eV under the highest, and with nitrogen can put it further. Its conduction edge passes over up to as many empty levels that are spread over fewer than ten atoms.", "run_times": ["r²SCAN and HSE06 on the channel's crystal in our DFT code (4 atoms): 11 s on 16 vCPUs (Intel Xeon).", "melt, quench and vibrations of the glass with PET-MAD, 6 runs (103 atoms): 957 to 1,817 s each on 4 vCPUs (AMD EPYC, Intel Xeon).", "r²SCAN relaxation of the glass in our DFT code, 6 runs (103 atoms): 109 to 394 s each on 16 vCPUs (AMD EPYC, Intel Xeon).", "levels of the glass in our DFT code, once with HSE06 and twice with dielectric-dependent PBE0, 6 runs (103 atoms): 258 to 409 s each on 16 vCPUs (AMD EPYC, Intel Xeon).", "melt and quench of the insulator on the channel with PET-MAD, 10 runs (283 atoms): 874 to 2,782 s each on 16 vCPUs (AMD EPYC, Intel Xeon).", "r²SCAN relaxation of the stack in our DFT code, 10 runs (373 atoms): 318 to 993 s each on 16 vCPUs (AMD EPYC, Intel Xeon)."]}